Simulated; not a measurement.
{"formula": "BaRh4Bi12", "space_group": "Im-3", "property": "optical response and colour of a metal", "method": {"name": "r²SCAN+rVV10", "program": "dft", "known_error": "In our tests on 21 metals, its reflectance near 633 nm missed the measured one by 4 percentage points in the median, but by 19 to 28 in copper, TiN and AuAl₂, and in an earlier test by 38 in VN."}, "notes": ["The spectrum is that of independent particles, without local fields or spin–orbit coupling. The free electrons' damping isn't calculated, but taken as 0.1 eV. The transitions between bands are smeared by 0.1 eV, and their lifetimes, which would smooth peaks and dips, are left out.", "A reflectance is a flat surface's at normal incidence, and the colour is that of its mirror reflection in daylight. They and ε are means over polarisations. The film is free-standing and has that mean ε, and the sunlight is AM1.5G. The sphere is far smaller than the wavelength, and a value for a range is a mean over photon energy. The dip is the lowest clear local minimum from 390 to 750 nm, and its place is only rough.", "The lowest plasmon is taken as the first energy at which ε₁ rises through zero with an ε₂ under 2, or under 5 if that zero is sharp. The strongest peak of energy loss can lie far higher. Over 8 eV ε₁ often grazes zero, so the plasmon can be many eV wide, and another zero could have counted. Its energy hasn't been tested against measurement."], "values": {"unscreened_plasma_energy_of_free_electrons_eV": 2.25, "lowest_plasmon_eV": 13.11, "interband_onset_eV": null, "reflectance_percent": {"450 nm": 59, "550 nm": 62, "633 nm": 62, "650 nm": 61}, "permittivity_at_633_nm": {"ε1": -0.23, "ε2": 33}, "dip_in_reflectance": {"wavelength_nm": 400, "reflectance_percent": 54}, "interband_ε2": {"0.5 eV": 36, "0.75 eV": 18, "1 eV": 37, "1.25 eV": 40, "1.5 eV": 41, "2 eV": 32, "3 eV": 16, "5 eV": 6.4}, "plasmonic_quality_−ε1/ε2_at_633_nm": 0.01, "colour_CIELAB": {"L*": 82, "a*": -1, "b*": 2, "C*": 2}, "sunlight_absorbed_by_an_opaque_piece_percent": 40, "daylight_through_a_10_nm_film_percent": 15, "absorption_of_a_small_sphere_in_water_um2_per_um3": {"400 to 700 nm": 12, "700 to 1350 nm": 3.2}, "mean_interband_ε2_from_800_to_2500_nm": 33}, "structure": {"cell": {"a": 9.754}, "sites": [["Ba", "2a", 0, 0, 0], ["Rh", "8c", 0.25, 0.25, 0.25], ["Bi", "24g", 0, 0.1604, 0.339]], "relaxed_in": "r²SCAN+rVV10", "starting_structure": "a calculated one from the Alexandria database"}, "ground_state": {"method": "r²SCAN+rVV10", "program": "dft", "energy_above_hull_meV_per_atom": 0, "magnetic_order": "none"}, "notes_on_the_results": {"notes": ["The mean ε₁ first rises through zero at 0.62 eV, but with an ε₂ of 23 that is too damped to count as a plasmon. The lowest zero that is sharp, or has little loss, is the plasmon at 13.11 eV.", "Up to 8 eV, the mean ε₂ of the transitions between bands has a local peak of 41 at 1.4 eV. It is already over 1 at 0.3 eV, the lowest energy that is looked at, so no onset is given. A clear window, in which it stays under 1 just above the plasmon, is looked for only where the plasmon lies under 5 eV.", "The absorption of a small sphere of it in water has no strong, clear peak between 0.5 and 5 eV, but rises to 81 μm² per μm³ by 5 eV. The sphere's plasmon needs ε₁ near −3.5 and a small ε₂."]}, "run_times": {"this_property": ["r²SCAN+rVV10 single point with independent-particle optics (17 atoms, 5×5×5 k-mesh, 282 bands, k·p interpolation between the k-points): 2.0 min on 4 vCPUs (AMD EPYC)."]}}